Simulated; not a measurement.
{"formula": "BiB2O4F", "space_group": "P3_2", "property": "band gap under pressure", "method": {"name": "r²SCAN, from cells of slightly less and more volume with the shape and atoms relaxed, at 0 K", "program": "dft", "known_error": "In our tests of r²SCAN on nine mostly stiff crystals without moments, the gap's dE/d ln V was on average 1.0 eV from the measured one and its dE/dP 7 meV per GPa, though a soft crystal's error per GPa can be many times that."}, "notes": ["The slopes leave out spin–orbit coupling, which can change them.", "The remaining notes are on the crystal's structure and ground state.", "With spin–orbit coupling a gap in r²SCAN is usually too narrow, so it needn't be nearer the real one than the gap without."], "caution": "Some of these results are doubtful; see the notes after them.", "structure": {"cell": {"a": 6.721, "c": 6.47}, "sites": [["Bi", "3a", 0.0392, 0.4332, 0], ["B", "3a", 0.0171, 0.3967, 0.4508], ["B", "3a", 0.0236, 0.9035, 0.0019], ["O", "3a", 0.0372, 0.0944, 0.886], ["O", "3a", 0.1491, 0.5915, 0.3148], ["O", "3a", 0.1531, 0.3528, 0.6006], ["O", "3a", 0.3113, 0.1093, 0.6408], ["F", "3a", 0.5766, 0.1439, 0.9029]], "relaxed_in": "r²SCAN", "starting_structure": "a measured one from the Crystallography Open Database"}, "values": {"gap_slope_with_pressure_meV_per_GPa": 7.2, "gap_slope_with_log_volume_eV": -0.69, "least_direct_gap_slope_with_log_volume_eV": -2.13, "hydrostatic_bulk_modulus_GPa": 95.1}, "ground_state": {"method": "r²SCAN", "program": "dft", "energy_above_hull_meV_per_atom": 0, "band_gap_eV": 4.96, "band_gap_with_spin_orbit_eV": 4.06, "magnetic_order": "none"}, "notes_on_the_results": {"notes": ["With 2% less and more volume (steps of 0.02 in ln V), and the shape and atoms relaxed, the pressure changes by +2.12 and −1.68 GPa, which is a bulk modulus of 95.1 GPa. Each 1% of volume changes a by 0.40% and c by 0.19%.", "The r²SCAN gap changes by +15 meV when squeezed and by −12 meV when stretched, so dE/d ln V is −0.69 eV and dE/dP is 7.2 meV per GPa.", "The least direct gap changes by +44 meV when squeezed and by −41 meV when stretched, so its dE/d ln V is −2.13 eV and its dE/dP is 22.4 meV per GPa.", "A slope of under 1 eV in the volume is within the method's error, so even its sign is unsure.", "The remaining notes are on the crystal's structure and ground state.", "Without spin–orbit coupling, a wide gap in r²SCAN of an oxide of Bi is typically within about 10% of the measured edge of absorption."]}, "run_times": {"this_property": ["r²SCAN relaxation in a fixed cell, 7 runs (24 atoms, 150 k-points): from 14 s (2 steps) to 93 s (7 steps) on 16 vCPUs, summing to 6.0 min.", "r²SCAN single point with band energies, 3 runs (24 atoms, 4×4×4 k-mesh): from 6 s to 9 s (both of those: bands at 24 k-points) on 16 vCPUs, summing to 23 s.", "Together these used 1.7 vCPU-hours."]}}